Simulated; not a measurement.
{"property": "capture of carriers at a defect's level", "host": "zinc-blende InP", "formula": "InP", "space_group": "F-43m", "defect": "Na on a site of In", "symbol": "Na_In", "level": "(0/-1)", "series": ["Capture at the levels of Na_In in zinc-blende InP", "Capture at the (0/-1) level of Na_In in zinc-blende InP, alone and with a neighbouring defect", "Capture at the (0/-1) level of defects on a site of In in zinc-blende InP", "Capture at the (0/-1) level of Na on a cation's site, in several hosts"], "method": "Every value is calculated by DFT, and not measured, in our plane-wave PAW DFT code. Each is under its method's name: the screened hybrid HSE06; DD-r²SCAN, which is r²SCAN with a share of 1/ε∞ = 0.103 of unscreened exact exchange; the middle-range hybrid HISS; or plain r²SCAN, whose gap is too narrow. The cell has 216 sites, on r²SCAN's lattice, with one mean-value k-point and smooth cutoffs centred on 300 eV (HSE06 and HISS) and 360 eV (DD-r²SCAN and r²SCAN). Each charge's start came from a search of many sites, shapes and spins in r²SCAN and HSE06. HSE06 relaxed those starts. To find two states that a downhill path joins, one charge's structure is then given the other charge and relaxed. Each method relaxed both states at those spins, and followed each along the line through the minima, with closed shells kept unpolarised. Lower electronic states were searched for at both minima's structures, and not at the other points. The points take a looser SCF tolerance than the default, which moved a test's energy by under 0.2 meV. Where the carrier leaves its orbital on the defect, the difference of the two curves is extended as a straight line. Levels have Kumagai and Oba's correction (Phys. Rev. B 89, 195205), and count from that method's own band edges. The ions beyond the cell are added, as a second vibration that a point charge displaces, to the relaxation energies, Huang–Rhys factors, light, barriers and cross-sections. Cross-sections follow Alkauskas, Yan and Van de Walle (Phys. Rev. B 90, 075202), on each method's anharmonic curves. All take HSE06's electron–phonon coupling with the bands within 26 meV of the edge, uncorrected for the cell's charge, and a point charge's Sommerfeld factor at HSE06's harmonic mean mass. That analysis is by our own code. There is no spin–orbit coupling, dispersion term, vibrational entropy or narrowing of the gap by vibrations.", "lab_check": {"result": "This kind missed most of the marks that were set before it was compared with measurements. Only its levels passed. The figures are HSE06's, mostly for Si, Ge and GaN, and no gate oxide or silicon nitride was checked.", "levels": "Passed in HSE06 and DD-r²SCAN, and missed in the other two. 55 of 57 were found, and missed by 0.13 eV on average (10% of the gap), and by up to 0.67. DD-r²SCAN's missed by 0.13, HISS's by 0.18 and r²SCAN's by 0.28. Differences within a host missed by 0.14 eV, which is 90% of their mean size, though those over 0.2 eV had the right sign in 93% of pairs. The only three in oxides (Ga₂O₃ and ZnO) were all about 0.4 eV too shallow (34 to 71% of their depth). HSE06's gaps of GaN and AlN are 8% too narrow, and the other hybrids' 5 to 16% too wide. Oxides' gaps may be further off.", "relaxation_energies": "Missed. 20 were too large by 0.17 eV on average (53% of the measured mean), as an offset and not a factor, and the other hybrids' were larger still. In GaN about 0.07 eV of that comes from how the measured ones are defined. Changes within a host were good to 28%, and those over 0.1 eV had the right sign in 96% of pairs. Ten phonon energies were 37% too low, largely as they leave out the ions beyond the cell.", "light": "Missed. All 16 energies were too low, by 0.45 eV on average (17%; DD-r²SCAN's missed by 12% and HISS's by 11%) and by up to 1.3 in ZnO, though changes over 0.2 eV within a host all had the right sign. Ten widths in GaN were within 11% on average, but their order was unreliable.", "cross_sections": "Missed badly. 30 of 44 got a value. The 16 that release under three times their relaxation energy were off by a median factor of 10, and by up to 10⁵. The other 14 were off by a median factor of about 6,000, and by up to 10¹⁰ or more, nearly all too low, as were all 7 at attractive centres.", "barriers": "Missed. The cross-sections' own had a value for only 11, which missed by 0.02 eV on average, or as much as their size. Of the 16 classical barriers on the curves, 8 were under 0.1 eV, and the rest were 0.12 to 2.3 eV. So a high barrier or a small cross-section here doesn't show that the real capture is slow."}, "known_error": "A random sample, of 69 levels of 25 defects, was repeated in HSE06 in a cell about twice as large, at one k-point. In gaps over 2 eV the levels moved by 0.3% of the gap on average, the relaxation energies by 1.5% of their mean and the barriers by 5% of theirs. In narrower gaps those were 1.3%, 7% and 27%, the last mostly in a few cases. Cross-sections typically moved under twofold, but at worst by over 10⁵ (in Ge). By the later, fuller set of those repeats, about one in nine distances between the minima, and one in seven Huang–Rhys factors, moved by 10% or more. Searching 26 crossings in all coordinates changed their barriers by about 20% of their mean, and lowered 5 by over 0.1 eV. In a small cell, VASP's HSE06 repeated 172 sums of the two relaxation energies to 0.3% of their mean in the wider gaps, and to 0.5% in the narrower. In one more it ended in another electronic state, and was 55% higher. A barrier that rests on an extended curve is rough. Searching 47 defects again, with three times the random moves, found a state that was over 0.1 eV lower at 5 of their 154 stable charges (3%), all in oxides.", "definitions": "Q is the mass-weighted distance along the straight line from the higher charge's minimum (x = 0) to the lower's (x = 1). A charge's relaxation energy is its energy at the other's structure above its own minimum. Its phonon energy is from the cell's curvature along Q about that minimum, and its Huang–Rhys factor counts the phonons in its relaxation. A barrier on the curves is the least classical energy at which the two states meet, with the carrier at its band's edge. Tunnelling or a crossing off the line can make a real activation energy far lower, and a repulsive centre's field adds to it. Marcus's is (released − λ)²/4λ, for the mean relaxation energy λ, where the two are within twofold. A capture is inverted if it releases more than the final charge's relaxation energy. Light's energies are vertical ones, between the level and that band's edge. They're given where they lie in the gap and both charges keep the carrier on the defect, and don't show that it glows. A width is at half height, for a Gaussian. It takes one vibration along the line for all those in the cell, and so is narrower than they would give wherever soft and stiff ones both take part. A cross-section is for direct capture by many phonons alone, into one final structure, and is the coefficient over √(3kT/m), with the density-of-states mass. It leaves out capture through excited or hydrogen-like states, other vibrations, Auger capture and light, so a real one can be far larger. The carrier is taken to be in its band, though many oxides trap holes by themselves. A host's atom between the sites, with an empty site beside it, has sometimes just swung aside by about 1 Å, with its bonds whole. A small v is a vacancy.", "notes_with_values_in_HSE06_unless_they_name_another_method": ["Some of these results are doubtful; see the notes after them."], "band_gap_eV": {"HSE06": 1.35, "DD-r²SCAN": 1.48, "HISS": 1.73, "r²SCAN": 1.03}, "level_above_valence_band_eV": {"HSE06": 0.27, "DD-r²SCAN": 0.16, "HISS": 0.31, "r²SCAN": -0.1}, "distance_between_the_minima_u½Å": {"HSE06": 11.21, "DD-r²SCAN": 11.22, "HISS": 11.16, "r²SCAN": 11.54}, "longest_move_of_an_atom_Å": {"HSE06": 1.02, "DD-r²SCAN": 1.01, "HISS": 1.05, "r²SCAN": 0.99}, "part_of_each_relaxation_energy_from_ions_beyond_the_cell_eV": 0.03, "states": [{"charge": 0, "net_spin_μB": 0, "structure_in_HSE06": "One P lies between the sites, with 1 P at 2.27 Å, 3 In at 2.59 to 2.63 Å and 1 Na at 3.00 Å. One Na lies 0.60 Å from a 4-fold site of In, with 4 P at 2.73 to 3.00 Å. A 4-fold site of P is empty, 1.06 Å from the P and 1.96 Å from the Na. Those two atoms are 3.00 Å apart. Of the host's other atoms, these have drawn apart: P–In from 2.56 to 3.99 Å.", "relaxation_is_a_rough_one_from_an_extended_curve_in": "HSE06, DD-r²SCAN and r²SCAN", "relaxation_energy_eV": {"HSE06": 0.53, "DD-r²SCAN": 0.49, "HISS": 0.63, "r²SCAN": 0.34}, "phonon_energy_meV": {"HSE06": 30, "DD-r²SCAN": 30, "HISS": 31, "r²SCAN": 29}, "Huang_Rhys_factor": {"HSE06": 17.0, "DD-r²SCAN": 16.0, "HISS": 20.0, "r²SCAN": 11.0}}, {"charge": -1, "net_spin_μB": 1, "structure_in_HSE06": "One Na lies on a 4-fold site of In, with 4 P at 2.66 to 2.80 Å.", "relaxation_is_a_rough_one_from_an_extended_curve_in": "HSE06, DD-r²SCAN and r²SCAN", "relaxation_energy_eV": {"HSE06": 1.66, "DD-r²SCAN": 1.84, "HISS": 1.81, "r²SCAN": 1.66}, "phonon_energy_meV": {"HSE06": 25, "DD-r²SCAN": 24, "HISS": 26, "r²SCAN": 22}, "Huang_Rhys_factor": {"HSE06": 67.0, "DD-r²SCAN": 76.0, "HISS": 68.0, "r²SCAN": 74.0}}], "electron_capture": {"reaction": "Na_In(0) + e⁻ → Na_In(-1)", "centre": "neutral", "energy_released_eV": {"HSE06": 1.08, "DD-r²SCAN": 1.32, "HISS": 1.41, "r²SCAN": 1.13}, "barrier_rests_on_an_extended_curve_in": "DD-r²SCAN", "barrier_on_the_curves_eV": {"HSE06": 0.29, "DD-r²SCAN": 0.17, "HISS": 0.21, "r²SCAN": 0.24}, "no_cross_section": "No usable electron–phonon coupling was obtained."}, "hole_capture": {"reaction": "Na_In(-1) + h⁺ → Na_In(0)", "centre": "attractive", "energy_released_eV": {"HSE06": 0.27, "DD-r²SCAN": 0.16, "HISS": 0.31, "r²SCAN": -0.1}, "barrier_rests_on_an_extended_curve_in": "HSE06, DD-r²SCAN and r²SCAN", "barrier_on_the_curves_eV": {"HSE06": 0.36, "DD-r²SCAN": 0.33, "HISS": 0.63, "r²SCAN": 0.47}, "no_cross_section": "No usable electron–phonon coupling was obtained."}, "agreement_between_methods": {"the_level_lies": {"in the gap's lower half": "HSE06, DD-r²SCAN and HISS", "outside the gap": "r²SCAN"}, "the_lower_barrier_on_the_curves_is": {"the electron's": "HSE06, DD-r²SCAN, HISS and r²SCAN"}, "the_electron's_capture_is": {"not inverted": "HSE06, DD-r²SCAN, HISS and r²SCAN"}, "the_hole's_capture_is": {"not inverted": "HSE06, DD-r²SCAN, HISS and r²SCAN"}, "range_of_λ_among_the_hybrids_as_percent_of_its_mean": 11}, "atoms_in_HSE06": {"orbital_that_takes_the_carrier": "By Löwdin's projections at x = 0.44 and one k-point, which can make like atoms differ, it has 36% on P1 (mostly p), 22% on P2 (mostly p) and 10% on In4 (mostly p), and 8% on the half of the atoms that is furthest from the defect.", "bonds_and_near_distances_that_change_most_Å_from_0_to_-1": ["P2–P1 2.266 → 3.853", "P2–In4 3.994 → 2.559", "P1–Na1 3.004 → 2.796", "P5–Na1 2.745 → 2.664", "In2–P1 2.632 → 2.553", "In3–P1 2.632 → 2.554"], "columns": "atom | place at x = 0, in Å from the defect's middle | move to x = 1, in Å | moments at x = 0 and 1, in μB | Bader charges likewise", "nearest_atoms": ["P1 | -0.84 -0.84 0.65 | 0.44 0.44 -0.14 | 0.00 0.60 | -0.79 -0.84", "Na1 | 0.98 0.97 -0.91 | 0.24 0.24 -0.19 | 0.00 0.04 | 0.82 0.80", "P2 | -2.44 -2.44 0.61 | -0.68 -0.68 -0.36 | 0.00 0.04 | -0.71 -0.97", "In1 | -1.62 -1.62 -1.69 | -0.06 -0.06 0.39 | 0.00 0.02 | 0.93 0.97", "In2 | 1.31 -1.76 1.85 | 0.09 0.08 -0.06 | 0.00 0.02 | 0.96 0.97", "In3 | -1.76 1.32 1.85 | 0.09 0.09 -0.06 | 0.00 0.02 | 0.96 0.97", "P3 | 2.75 -0.13 -2.66 | 0.07 -0.05 -0.05 | 0.00 0.02 | -1.02 -1.05", "P4 | -0.13 2.76 -2.66 | -0.05 0.07 -0.05 | 0.00 0.01 | -1.02 -1.05", "P5 | 2.74 2.75 0.22 | 0.08 0.08 0.07 | 0.00 0.02 | -1.02 -1.05", "In4 | -4.82 -4.82 -1.53 | 0.23 0.23 0.30 | 0.00 0.01 | 0.92 0.98"]}, "curves_in_HSE06": {"columns": "x | Q in u½Å | the cell's energy in eV above its own minimum, of Na_In(0) | of Na_In(-1). Brackets mark a point that the curve leaves out, as one charge's electrons are changing their state there or before it, and a dash one that wasn't obtained.", "points": ["-0.32 | -3.62 | 2.677 | –", "-0.26 | -2.92 | 1.459 | –", "-0.19 | -2.11 | 0.632 | –", "-0.14 | -1.54 | 0.294 | (1.998)", "0.00 | 0.00 | 0.000 | (1.575)", "0.11 | 1.25 | 0.106 | 1.451", "0.22 | 2.49 | 0.326 | 1.342", "0.33 | 3.74 | 0.557 | 1.194", "0.44 | 4.98 | 0.735 | 1.007", "0.56 | 6.23 | 0.814 | 0.785", "0.67 | 7.47 | 0.773 | 0.537", "0.78 | 8.72 | 0.639 | 0.287", "0.89 | 9.96 | (0.481) | 0.086", "1.00 | 11.21 | (0.396) | 0.000", "1.15 | 12.88 | (0.602) | 0.233", "1.23 | 13.79 | (0.992) | 0.643", "1.32 | 14.79 | (1.782) | 1.456", "1.40 | 15.70 | (2.973) | 2.668"]}, "host_crystal": {"primitive_cell_Å": ["2.9534 -2.9534 0.0000", "-2.9534 0.0000 -2.9533", "2.9534 2.9534 0.0000"], "supercell_matrix": [[-3, -6, -3], [-3, 0, 3], [-3, 0, -3]], "nearest_image_Å": 17.7, "means_over_directions_in_r²SCAN": {"optical_permittivity": 9.74, "static_permittivity": 12.7, "mean_longitudinal_optical_phonon_meV": 42}, "masses_of_one_band_and_valley_in_HSE06": {"electron": {"density_of_states": 0.081, "harmonic_mean": 0.081}, "hole": {"density_of_states": 0.68, "harmonic_mean": 0.17}}}, "notes_on_the_results": {"notes_with_values_in_HSE06_unless_they_name_another_method": ["In the search for starts Na_In(0) had another spin within 0.1 eV, so its spin is undecided.", "At the other charge's structure Na_In(0) has a lower electronic state than the one whose values are given: by 0.43 eV in HISS (net spin 2 μB).", "In HSE06, DD-r²SCAN, HISS and r²SCAN a curve has a hump between the minima, so the straight line is a poor path, and its barriers, phonon energies and cross-sections may be far off.", "In DD-r²SCAN the curves leave out one or more points at or between the minima, from where the energy or slope breaks from their trend, so barriers beyond that are less sure.", "In HISS the relaxation energy of Na_In(0) is from a calculated point that the curves leave out, where the carrier has partly spread. The extended curve passes above it, at 0.78 eV, since the spreading lowers that point and the extension can overshoot.", "In r²SCAN the level lies outside the gap, so one of the two charges would give up its carrier to a band.", "In this host bonds that should be equal can come out slightly unequal. "]}, "run_times": ["HSE06 relaxation and search for lower electronic states in our DFT code, 3 runs (216 atoms): 29 to 62 s each on one H100.", "HSE06 in our DFT code: both charges' relaxations, the points of both curves, and the searches for lower electronic states (216 atoms): 347 s on one H100.", "HSE06 relaxation of the perfect supercell, and band edges in the primitive cell, in our DFT code (216 atoms): 16 s on one H200.", "HSE06 electron–phonon couplings with the band edges in our DFT code (216 atoms): 86 s on one H100.", "DD-r²SCAN in our DFT code: both charges' relaxations, the points of both curves, and the searches for lower electronic states (216 atoms): 498 s on one H100.", "DD-r²SCAN relaxation of the perfect supercell, and band edges in the primitive cell, in our DFT code (216 atoms): 21 s on one H200.", "HISS in our DFT code: both charges' relaxations, the points of both curves, and the searches for lower electronic states (216 atoms): 424 s on one H100.", "HISS relaxation of the perfect supercell, and band edges in the primitive cell, in our DFT code (216 atoms): 27 s on one H200.", "r²SCAN in our DFT code: both charges' relaxations, the points of both curves, and the searches for lower electronic states (216 atoms): 3,045 s on 32 vCPUs (AMD EPYC 9755).", "r²SCAN relaxation of the perfect supercell, and band edges in the primitive cell, in our DFT code (216 atoms): 27 s on 32 vCPUs (AMD EPYC)."]}